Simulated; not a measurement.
{"property": "core-level binding energies and their shifts (XPS)", "molecule": "IF5", "molecule_name": "iodine pentafluoride", "structure_from": "One conformer of a single free molecule, which r²SCAN+rVV10 in our DFT code relaxed from the learned potential OrbMol's. Some such vapours are largely dimers, and some of these compounds may never have been made.", "series": ["Core levels of fluorinating gases, as free molecules, changing the gas", "Core levels of the compounds MF5, as free molecules, changing the central atom M"], "definition": "A binding energy is the energy that takes one electron out of that atom's core shell, with the other electrons relaxed and the nuclei held, as in the main line of an X-ray photoelectron spectrum (XPS). It counts from the vacuum level. A shift is this line less the other, so that a positive one is a higher binding energy. Its initial-state part is the change in the depth of the shell's Kohn–Sham level without a hole, and its final-state part is the rest, which is negative where the hole is better screened. Satellites, multiplets and vibrations are left out.", "method": "Plane-wave PAW DFT in VASP 6.6.1, in r²SCAN, HSE06, RPBE and PBEsol, all on that one structure, with a cutoff of 450 eV, real-space projectors, Gaussian smearing of 0.05 eV and a cube 14 Å wide, with the Coulomb kernel cut off. The PAW files are I and F. Each energy is the difference of two self-consistent total energies, with and without the hole (ΔSCF). The hole is spherical and has no spin, and the rest of the core is frozen. The runs have no spin. The electron leaves the molecule. With a hole the bands' fillings are held, with few or no empty bands, so VASP's warnings of too few bands and of their order are expected. The energy is minimised until a step gains under 3 meV, or for at most 40 steps (twice, if those still gain over 30), in PBEsol from the ground state's orbitals, and then in each other functional from the last one's. That aims at the state which grows out of the ground state, though where the hole pulls an empty level down, electrons can drift into it. Charges are Bader's, from critic2, and count the hole's own. They're only a rough guide to a shift, since a hole makes its atom's basin swell, and the border between two atoms of one element moves easily.", "scale": "The calculation gives only differences, so each functional is made to match one measured line of each element, which no shift depends on: I 3d5/2 at 627.56 eV in HI gas (as given by Beach, 1985); F 1s at 694.31 eV in HF gas (as given by Beach, 1985).", "known_errors": "Our lab check was on free molecules. r²SCAN missed 90 measured shifts between two gases or two atoms of one by 0.14 eV on average, or 7% of their mean size (HSE06 by 0.16 eV, RPBE by 0.21 eV and PBEsol by 0.17 eV), and by 0.8 at most, and had the right sign in 86 of the 86 of 0.2 eV or more. That met our own marks. On the molecules by which we chose the PAW files, r²SCAN's shifts differed on average from those of all-electron PySCF, whose whole core relaxes, by 0.05 eV for I (1%; 3 molecules; 0.32 eV in the final-state part alone) and 0.03 eV for F (3%; 8 molecules; 0.01 eV in the final-state part alone). A line also depends on its structure: bonds 0.02 Å shorter moved one molecule's Hf 4f by 0.22 eV.", "second_code": "PySCF repeated the shifts on the same structures, also with a spherical hole that has no spin, but always in the line's own shell, and with the whole core relaxed. Its r²SCAN has all electrons, scalar relativity (X2C), and Dyall's triple-zeta basis, with its core functions on the hole's atom. That missed 84 of our check's measured shifts by 0.14 eV on average, or 7%, where VASP's r²SCAN missed them by 0.13.", "lines": [{"line": "I 3d5/2", "atom": "I1", "which_is": "I bonded to 5 F", "atoms_like_it_with_itself": 1, "bond_lengths_ang": {"F": [1.83, 1.89, 1.89, 1.89, 1.89]}, "binding_energy_eV": {"r²SCAN": 633.51, "HSE06": 633.58, "RPBE": 632.93, "PBEsol": 632.91}, "shifts": [{"from": "free HI's I bonded to H", "eV": {"r²SCAN": 5.95, "HSE06": 6.02, "RPBE": 5.37, "PBEsol": 5.35}, "initial-state_part_in_r²SCAN_eV": 6.51, "final-state_part_in_r²SCAN_eV": -0.56}], "that_shift_in_PySCF": {"eV": {"r²SCAN": 6.08}}, "in_r²SCAN": {"bader_charge_without_and_with_the_hole_e": [3.06, 2.96]}}, {"line": "F 1s", "atom": "F2", "which_is": "F bonded to I", "atoms_like_it_with_itself": 4, "bond_lengths_ang": {"I": [1.89]}, "binding_energy_eV": {"r²SCAN": 692.84, "HSE06": 692.8, "RPBE": 692.62, "PBEsol": 692.8}, "shifts": [{"from": "free HF's F bonded to H", "eV": {"r²SCAN": -1.47, "HSE06": -1.51, "RPBE": -1.69, "PBEsol": -1.51}, "initial-state_part_in_r²SCAN_eV": 1.01, "final-state_part_in_r²SCAN_eV": -2.48}], "that_shift_in_PySCF": {"eV": {"r²SCAN": -1.46}}, "in_r²SCAN": {"bader_charge_without_and_with_the_hole_e": [-0.62, 0.05]}}, {"line": "F 1s", "atom": "F3", "which_is": "F bonded to I", "atoms_like_it_with_itself": 1, "bond_lengths_ang": {"I": [1.83]}, "binding_energy_eV": {"r²SCAN": 693.9, "HSE06": 693.91, "RPBE": 693.6, "PBEsol": 693.79}, "shifts": [{"from": "free HF's F bonded to H", "eV": {"r²SCAN": -0.41, "HSE06": -0.4, "RPBE": -0.71, "PBEsol": -0.52}, "initial-state_part_in_r²SCAN_eV": 1.69, "final-state_part_in_r²SCAN_eV": -2.1}], "that_shift_in_PySCF": {"eV": {"r²SCAN": -0.43}}, "in_r²SCAN": {"bader_charge_without_and_with_the_hole_e": [-0.57, 0.07]}}], "agreement_of_the_functionals": {"shifts_whose_sign_they_agree_on": 3, "shifts_whose_sign_they_disagree_on": 0, "their_mean_span": "0.40 eV, or 15% of the shifts' mean size"}, "structure": {"about": "In Å. The atoms with lines are numbered.", "atoms": ["I1 0.00 0.00 0.00", "F2 0.53 1.79 0.30", "F3 0.82 0.28 -1.61", "F -1.51 0.64 -0.95", "F -0.30 -1.71 -0.74", "F 1.74 -0.56 0.51"]}, "run_times": ["a molecule's ground state and core hole in PySCF, in r²SCAN, 3 runs (6 atoms): 52 to 59 s each on 16 vCPUs (Intel Xeon)."]}